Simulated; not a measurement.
{"material": "Hf0.5Zr0.5O2 with Sr on 3.12% of the cation sites and compensating vacancies on 1.56% of the O sites, as a (111) film at -1% biaxial strain", "series": ["Hf0.5Zr0.5O2 with 1 Sr on cation sites and 1 anion vacancy, in a cell of 32 formula units, as a (111) film: the strain changes", "Fluorite oxides with 1 Sr on cation sites and 1 anion vacancy, in a cell of 32 formula units, as a (111) film at -1% strain: the host changes", "Hf0.5Zr0.5O2 with 1 X on cation sites and 1 anion vacancy, in a cell of 32 formula units, as a (111) film at -1% strain: the element X changes"], "method": "Plane-wave PAW DFT in our DFT code, with static nuclei, in a neutral periodic cell of 32 formula units, Zr16Hf15SrO63. Structures were searched with the learned potential PET-MAD, which also proposed the steps, and relaxed on r²SCAN+rVV10's forces at the k-point (¼, ¼, ¼). Values in r²SCAN, PBEsol and LDA are each relaxed again in that functional, on its own lattice, and HSE06's are single points on the r²SCAN+rVV10 structures. Energies, gaps and charges are taken on four k-points that include Γ, after a search for lower electronic states, which also tries spin in the main method, and in the others if the gap is narrow. A gap is between the last filled and the first empty level there, a defect's included. The smooth cutoff is centred at 570 eV, or 510 eV in HSE06. The film is a bulk cell with no surfaces, whose plane is held at this strain from the same composition's stress-free polar phase (positive is tensile). It can stretch and shear out of that plane. The polar phase's long axis is a, its polar and spacer layers alternate along b, and its polar axis is c. Space groups are those of the pure oxides. Each phase was tested for a plateau by relaxing its atoms further, towards 0.001 eV/Å, and then its cell if they moved, and any fall of over 0.5 meV per formula unit was kept. The cations are in one fixed quasi-random arrangement. Coordinations are Hoppe's effective ones, with their weighted bond lengths. PET-MAD tried each compensating vacancy or guest anion on each site in turn, separately in each stress-free phase. The search for the tetragonal phase leans against forms in which Hf and Zr lose their eighth bond, and of two searches for a sevenfold phase, one that keeps it whole is preferred to one that half collapses. Each rival phase is clamped to the same plane, in the lowest of the orientations that fit it best. The polar phase has the film's named orientation, and is listed again in its own lowest one, which is the fair match for its rivals. Lattices are in the first one's axes. The orientations that are tried follow the pure phase's shape and symmetry, so with dopants or vacancies an untried one can lie lower. The other methods keep the main one's orientations, which needn't be their lowest, as the functionals differ in how far they favour a denser one. A phase that wasn't found may last in an orientation that fits less well. Two cells' levels are lined up by the mean electrostatic potential at their O atoms. There is no vibrational, surface or interface energy.", "known_errors": ["The checks against measurements give mean differences, for r²SCAN+rVV10 unless another method is named. Our marks were set beforehand. A value's is in brackets, and changes between compositions or stresses have to be within 50% of their size, with 80% going the right way.", "The polar phase's lattice constants, against measured ones of HfO2 with Ce, Y or Zr and of ZrO2: 0.6% off on 16 values (mark 1%). This met our marks.", "The HSE06 gap, against a film of Hf0.5Zr0.5O2: 6% too high on 1 value (mark 10%). This met our marks.", "The tetragonal phase's energy over the monoclinic's at 0 K, against the heats of that change in hot HfO2 and ZrO2: 28% too high on 2 values (mark 30%); the change is 98% off. This missed our marks.", "Whether the dopants with which one lab found a high remanent polarisation (Y, La, Sr, Ba, Nd, Sm and Er) favour polar over monoclinic HfO2, at 6.25%, more than those with a low one (Al, Ga, In, Mg, Co and Ni): 42 of 42 pairs go the right way. This met our marks. The order within either group wasn't tested.", "Which way HfO2's phases move with more Y, Sr, Ba, Mg or Ce, against experiment: 5 of 6 go the right way. This met our marks. The wrong one is Mg's.", "Other dopants weren't checked, nor the effects of vacancies or strain.", "VASP's r²SCAN+rVV10 differs by 6% on 23 energies (of 36 meV per formula unit on average).", "In undoped crystals, on 33 energies (of 47 meV per formula unit on average), the differences from the RPA are 6% for r²SCAN+rVV10, 33% for r²SCAN, 13% for PBEsol, 35% for LDA and 50% for HSE06.", "A doped cell's stress-free phases are searched twice, the second time harder. So a lower form may remain.", "Another quasi-random arrangement of the dopants changed 84 energies between phases by 24% on average, and 28 meV per formula unit at most."], "doubts": ["Some of these results are doubtful; see the notes after them."], "energy_over_the_polar_phase_meV_per_formula_unit": {"monoclinic (P2₁/c)": {"r²SCAN+rVV10": 38.7, "r²SCAN": 20.9, "PBEsol": 29.1, "HSE06": 9.6, "methods_agree_on_the_sign": "yes among these, but there is no value in LDA"}, "antipolar orthorhombic (Pbca)": {"r²SCAN+rVV10": -20.2, "r²SCAN": -17.1, "PBEsol": -16.8, "LDA": -18.2, "HSE06": -15.2, "methods_agree_on_the_sign": "yes"}, "tetragonal (P4₂/nmc)": {"r²SCAN+rVV10": 29.6, "r²SCAN": 30.7, "PBEsol": 26.3, "LDA": 18.6, "HSE06": 27.1, "methods_agree_on_the_sign": "yes"}, "best-oriented polar": {"r²SCAN+rVV10": 0.0, "r²SCAN": 0.0, "PBEsol": 0.0, "LDA": 0.0, "HSE06": 0.0, "methods_agree_on_the_sign": "too close to tell"}}, "lowest_of_these": {"r²SCAN+rVV10": "antipolar", "r²SCAN": "antipolar", "PBEsol": "antipolar", "LDA": "antipolar", "HSE06": "antipolar"}, "changes": {"from": "Hf0.5Zr0.5O2 with Sr on 3.12% of the cation sites and compensating vacancies on 1.56% of the O sites, as a (111) film at 0% biaxial strain", "the monoclinic (P2₁/c) phase's energy over that of the polar phase in the film's named orientation, in meV per formula unit": {"r²SCAN+rVV10": -13.5, "r²SCAN": -12.0, "PBEsol": -13.5, "HSE06": -11.5, "methods_agree_on_the_sign": "yes among these, but there is no value in LDA", "note": "In the other case a cell that this rests on has partly collapsed towards another phase or variant. Its record lists a further doubt on this."}, "the antipolar orthorhombic (Pbca) phase's energy over that of the polar phase in the film's named orientation, in meV per formula unit": {"r²SCAN+rVV10": -4.9, "r²SCAN": -4.5, "PBEsol": -4.4, "LDA": -4.5, "HSE06": -4.2, "methods_agree_on_the_sign": "yes"}, "the tetragonal (P4₂/nmc) phase's energy over that of the polar phase in the film's named orientation, in meV per formula unit": {"r²SCAN+rVV10": -9.4, "r²SCAN": -7.8, "PBEsol": -9.9, "LDA": -7.2, "HSE06": -11.7, "methods_agree_on_the_sign": "yes", "note": "The other case's record lists a doubt on this."}, "the best-oriented polar phase's energy over that of the polar phase in the film's named orientation, in meV per formula unit": {"r²SCAN+rVV10": 0.0, "r²SCAN": 0.0, "PBEsol": 0.0, "LDA": 0.0, "HSE06": 0.0, "methods_agree_on_the_sign": "too close to tell"}, "the polar phase's gap, in eV": {"r²SCAN+rVV10": 0.02, "r²SCAN": 0.02, "PBEsol": 0.01, "LDA": 0.02, "HSE06": 0.02, "methods_agree_on_the_sign": "too close to tell"}, "the polar phase's last filled and first empty levels, in eV": {"HSE06": [0.0, 0.02]}}, "phases": {"polar orthorhombic (Pca2₁)": {"search": "PET-MAD relaxed 17 starts, of which 17 kept this phase, and r²SCAN+rVV10 refined 1.", "r²SCAN+rVV10": {"a_b_c_A": [5.238, 5.03, 5.069], "angles_deg": [89.2, 89.3, 89.3], "volume_per_cation_site_A3": 33.38, "by_element": {"Sr": {"coordination": 6.3, "bond_A": 2.433, "bader_charge_e": 1.59}, "Hf": {"coordination": 6.7, "bond_A": 2.122, "bader_charge_e": 2.72}, "Zr": {"coordination": 6.7, "bond_A": 2.137, "bader_charge_e": 2.68}, "O": {"coordination": 3.4, "bond_A": 2.13, "bader_charge_e": -1.35}}, "mean_anion_shifts_from_fluorite_A": {"tetragonal_along_a": 0.345, "polar_along_c": 0.287, "antipolar_along_c": 0.283}, "mean_stress_in_the_plane_GPa": -3.9, "rms_shift_from_the_pure_phase_A": 0.11}, "r²SCAN": {"a_b_c_A": [5.252, 5.041, 5.086], "angles_deg": [89.2, 89.3, 89.3]}, "PBEsol": {"a_b_c_A": [5.229, 5.025, 5.064], "angles_deg": [89.2, 89.3, 89.3]}, "LDA": {"a_b_c_A": [5.184, 4.987, 5.02], "angles_deg": [89.2, 89.3, 89.3]}, "gap_eV": {"r²SCAN+rVV10": 4.07, "r²SCAN": 4.11, "PBEsol": 3.6, "LDA": 3.58, "HSE06": 5.18}, "lowest_sites_found": [{"what": "anion vacancy", "bonded_sites": ["Hf", "Sr", "Zr"], "nearest_dopant_A": 2.0}]}, "monoclinic (P2₁/c)": {"search": "PET-MAD relaxed 18 starts, of which 18 kept this phase, and r²SCAN+rVV10 refined 2.", "r²SCAN+rVV10": {"a_b_c_A": [5.072, 5.162, 5.369], "angles_deg": [84.7, 87.8, 89.7], "volume_per_cation_site_A3": 34.97, "by_element": {"Sr": {"coordination": 6.2, "bond_A": 2.416, "bader_charge_e": 1.6}, "Hf": {"coordination": 6.2, "bond_A": 2.107, "bader_charge_e": 2.72}, "Zr": {"coordination": 6.2, "bond_A": 2.13, "bader_charge_e": 2.69}, "O": {"coordination": 3.2, "bond_A": 2.124, "bader_charge_e": -1.36}}, "mean_stress_in_the_plane_GPa": 0.0}, "r²SCAN": {"a_b_c_A": [5.083, 5.181, 5.403], "angles_deg": [84.4, 87.7, 89.7]}, "PBEsol": {"a_b_c_A": [5.066, 5.164, 5.375], "angles_deg": [84.5, 87.7, 89.6]}, "gap_eV": {"r²SCAN+rVV10": 4.32, "r²SCAN": 4.32, "PBEsol": 3.84, "HSE06": 5.43}, "last_filled_and_first_empty_levels'_shifts_from_the_polar_phase_eV": {"HSE06": [-0.02, 0.22]}, "lowest_sites_found": [{"what": "anion vacancy", "bonded_sites": ["Hf", "Sr", "Zr"], "nearest_dopant_A": 2.1}]}, "antipolar orthorhombic (Pbca)": {"search": "PET-MAD relaxed 19 starts, of which 19 kept this phase, and r²SCAN+rVV10 refined 2.", "r²SCAN+rVV10": {"a_b_c_A": [5.236, 5.011, 5.077], "angles_deg": [89.4, 89.2, 89.5], "volume_per_cation_site_A3": 33.3, "by_element": {"Sr": {"coordination": 6.2, "bond_A": 2.446, "bader_charge_e": 1.59}, "Hf": {"coordination": 6.7, "bond_A": 2.123, "bader_charge_e": 2.72}, "Zr": {"coordination": 6.7, "bond_A": 2.142, "bader_charge_e": 2.69}, "O": {"coordination": 3.4, "bond_A": 2.133, "bader_charge_e": -1.36}}, "mean_stress_in_the_plane_GPa": -2.7}, "r²SCAN": {"a_b_c_A": [5.249, 5.025, 5.092], "angles_deg": [89.3, 89.3, 89.5]}, "PBEsol": {"a_b_c_A": [5.229, 5.005, 5.07], "angles_deg": [89.4, 89.2, 89.5]}, "LDA": {"a_b_c_A": [5.187, 4.967, 5.028], "angles_deg": [89.4, 89.2, 89.5]}, "gap_eV": {"r²SCAN+rVV10": 4.49, "r²SCAN": 4.49, "PBEsol": 3.94, "LDA": 3.92, "HSE06": 5.63}, "last_filled_and_first_empty_levels'_shifts_from_the_polar_phase_eV": {"HSE06": [-0.12, 0.32]}, "lowest_sites_found": [{"what": "anion vacancy", "bonded_sites": ["Hf", "Hf", "Sr"], "nearest_dopant_A": 2.0}]}, "tetragonal (P4₂/nmc)": {"search": "PET-MAD relaxed 19 starts, of which 17 kept this phase, and r²SCAN+rVV10 refined 1.", "r²SCAN+rVV10": {"a_b_c_A": [5.166, 5.104, 5.098], "angles_deg": [88.1, 89.8, 89.3], "volume_per_cation_site_A3": 33.59, "by_element": {"Sr": {"coordination": 6.9, "bond_A": 2.455, "bader_charge_e": 1.59}, "Hf": {"coordination": 6.6, "bond_A": 2.127, "bader_charge_e": 2.73}, "Zr": {"coordination": 6.5, "bond_A": 2.145, "bader_charge_e": 2.69}, "O": {"coordination": 3.3, "bond_A": 2.141, "bader_charge_e": -1.36}}, "mean_stress_in_the_plane_GPa": -0.8, "rms_shift_from_the_pure_phase_A": 0.3, "share_of_Hf_and_Zr_with_eight_bonds_of_those_that_vacancies_allow": 0.44}, "r²SCAN": {"a_b_c_A": [5.187, 5.115, 5.11], "angles_deg": [88.1, 89.8, 89.2]}, "PBEsol": {"a_b_c_A": [5.149, 5.103, 5.094], "angles_deg": [88.0, 89.9, 89.3]}, "LDA": {"a_b_c_A": [5.094, 5.065, 5.054], "angles_deg": [88.0, 90.0, 89.4]}, "gap_eV": {"r²SCAN+rVV10": 4.38, "r²SCAN": 4.39, "PBEsol": 3.86, "LDA": 3.87, "HSE06": 5.53}, "last_filled_and_first_empty_levels'_shifts_from_the_polar_phase_eV": {"HSE06": [0.0, 0.35]}, "lowest_sites_found": [{"what": "anion vacancy", "bonded_sites": ["Hf", "Hf", "Sr", "Zr"], "nearest_dopant_A": 2.1}]}, "best-oriented polar": {"search": "PET-MAD relaxed 21 starts, of which 21 kept this phase, and r²SCAN+rVV10 refined 2.", "r²SCAN+rVV10": {"a_b_c_A": [5.238, 5.03, 5.069], "angles_deg": [89.2, 89.3, 89.3], "volume_per_cation_site_A3": 33.38, "by_element": {"Sr": {"coordination": 6.3, "bond_A": 2.433, "bader_charge_e": 1.59}, "Hf": {"coordination": 6.7, "bond_A": 2.122, "bader_charge_e": 2.72}, "Zr": {"coordination": 6.7, "bond_A": 2.137, "bader_charge_e": 2.68}, "O": {"coordination": 3.4, "bond_A": 2.13, "bader_charge_e": -1.35}}, "mean_stress_in_the_plane_GPa": -3.9}, "r²SCAN": {"a_b_c_A": [5.252, 5.041, 5.086], "angles_deg": [89.2, 89.3, 89.3]}, "PBEsol": {"a_b_c_A": [5.229, 5.025, 5.064], "angles_deg": [89.2, 89.3, 89.3]}, "LDA": {"a_b_c_A": [5.184, 4.987, 5.02], "angles_deg": [89.2, 89.3, 89.3]}, "gap_eV": {"r²SCAN+rVV10": 4.07, "r²SCAN": 4.11, "PBEsol": 3.6, "LDA": 3.58, "HSE06": 5.18}, "last_filled_and_first_empty_levels'_shifts_from_the_polar_phase_eV": {"HSE06": [0.0, 0.0]}}, "non-polar orthorhombic (Pbcn)": {"not_found": "It wasn't found without stress, so it wasn't tried as a film."}}, "r²SCAN+rVV10_structure_of_the_polar_phase": {"cell_A": [[10.475, 0.068, 0.066], [0.056, 10.059, 0.066], [0.056, 0.068, 10.138]], "fractional_positions": {"Sr": "0.0001 0.9866 0.9989", "Hf": "0.0183 0.0103 0.4991; 0.9855 0.2422 0.7493; 0.0181 0.5045 0.4979; 0.9855 0.7407 0.2573; 0.2672 0.2409 0.4996; 0.2715 0.7434 0.5012; 0.4825 0.2426 0.2489; 0.4841 0.2417 0.7490; 0.5114 0.5047 0.0016; 0.5166 0.5074 0.5022; 0.4830 0.7418 0.2519; 0.7366 0.0150 0.7464; 0.7661 0.2442 0.9998; 0.7694 0.2413 0.4990; 0.7477 0.7371 0.0120", "Zr": "0.9868 0.2412 0.2461; 0.0141 0.5151 0.0017; 0.9890 0.7349 0.7301; 0.2339 0.0112 0.2523; 0.2349 0.0127 0.7510; 0.2618 0.2392 0.9979; 0.2354 0.5110 0.2494; 0.2362 0.5082 0.7518; 0.2701 0.7441 0.0002; 0.5175 0.0108 0.9998; 0.5179 0.0113 0.4988; 0.4863 0.7431 0.7495; 0.7376 0.0149 0.2460; 0.7348 0.5066 0.2547; 0.7358 0.5079 0.7538; 0.7641 0.7435 0.5027", "O": "0.1349 0.1486 0.1291; 0.1193 0.1489 0.3776; 0.1311 0.1464 0.6218; 0.1252 0.1606 0.8683; 0.0659 0.4174 0.1817; 0.1847 0.4105 0.4310; 0.0673 0.4138 0.6802; 0.1849 0.4196 0.9359; 0.1304 0.6539 0.1255; 0.1194 0.6458 0.3772; 0.1358 0.6446 0.6210; 0.1118 0.6545 0.8737; 0.0718 0.9100 0.2166; 0.1904 0.9167 0.4478; 0.0608 0.9162 0.6943; 0.1990 0.9082 0.9258; 0.3853 0.1063 0.1242; 0.3696 0.1083 0.3754; 0.3847 0.1087 0.6247; 0.3707 0.1056 0.8739; 0.3171 0.3413 0.1818; 0.4351 0.3414 0.4317; 0.3166 0.3408 0.6796; 0.4332 0.3411 0.9278; 0.3840 0.6056 0.1274; 0.3688 0.6069 0.3764; 0.3851 0.6063 0.6256; 0.3669 0.6071 0.8758; 0.3218 0.8419 0.1818; 0.4376 0.8419 0.4297; 0.3188 0.8400 0.6804; 0.4470 0.8384 0.9334; 0.6298 0.1486 0.1230; 0.6203 0.1484 0.3727; 0.6333 0.1493 0.6230; 0.6159 0.1457 0.8738; 0.5662 0.4100 0.1817; 0.6834 0.4106 0.4336; 0.5678 0.4131 0.6849; 0.6834 0.4154 0.9340; 0.6269 0.6419 0.1316; 0.6157 0.6469 0.3799; 0.6349 0.6444 0.6297; 0.6137 0.6439 0.8808; 0.5775 0.9047 0.1761; 0.6876 0.9125 0.4276; 0.5703 0.9134 0.6809; 0.7069 0.9140 0.9292; 0.8732 0.1198 0.1297; 0.8714 0.1042 0.3760; 0.8843 0.1067 0.6227; 0.8584 0.1233 0.8654; 0.8189 0.3482 0.1757; 0.9332 0.3421 0.4278; 0.8164 0.3426 0.6750; 0.9290 0.3565 0.9211; 0.8777 0.6105 0.1264; 0.8670 0.6078 0.3770; 0.8836 0.6005 0.6244; 0.8679 0.6440 0.8788; 0.8321 0.8500 0.1622; 0.9378 0.8355 0.4423; 0.8191 0.8423 0.6833"}}, "notes_on_the_results": {"doubts": ["The cell that is listed as the monoclinic phase is strongly distorted, and lies 43% of the way to the tetragonal phase.", "In LDA, the monoclinic phase relaxed to a structure nearer to the tetragonal phase. It ended 0.35 Å rms from the pure tetragonal phase, with 3 atoms over 0.7 Å from its sites, and 39% of the way to the polar phase.", "The cell that is listed as tetragonal is so only on average. It has distorted with the cell's own period, and only 44% of the Hf and Zr that could have eight bonds keep them. An undistorted tetragonal phase would lie higher."]}, "run_times": ["one phase's search with PET-MAD, and its r²SCAN+rVV10 relaxations in our DFT code, 5 runs (95 atoms): 459 to 1,059 s each on 4 vCPUs (AMD EPYC).", "one phase's search with PET-MAD, and its r²SCAN+rVV10 relaxations in our DFT code, 5 runs (95 atoms): 551 to 1,806 s each on 8 vCPUs (AMD EPYC).", "tighter r²SCAN+rVV10 relaxations of the phases in our DFT code, 6 runs (95 atoms): 65 to 96 s each on 8 vCPUs (AMD EPYC 9755, Intel Xeon).", "one phase's r²SCAN+rVV10 relaxations in our DFT code as a clamped film, with starts and steps from PET-MAD, 5 runs (95 atoms): 150 to 675 s each on 8 vCPUs (AMD EPYC 9755, Intel Xeon).", "r²SCAN+rVV10 single points in our DFT code, with a search for lower electronic states and Bader charges (95 atoms): 1,882 s on 8 vCPUs (AMD EPYC 9755).", "the phases, bands and saddle relaxed again in r²SCAN, in our DFT code, with steps from PET-MAD (95 atoms): 1,974 s on 8 vCPUs (AMD EPYC 9755).", "tighter r²SCAN relaxations of the phases in our DFT code (95 atoms): 340 s on 8 vCPUs (AMD EPYC 9755).", "r²SCAN single points in our DFT code, with a search for lower electronic states (95 atoms): 944 s on 8 vCPUs (AMD EPYC 9755).", "the phases, bands and saddle relaxed again in PBEsol, in our DFT code, with steps from PET-MAD (95 atoms): 1,580 s on 8 vCPUs (AMD EPYC 9755).", "tighter PBEsol relaxations of the phases in our DFT code (95 atoms): 283 s on 8 vCPUs (AMD EPYC 9755).", "PBEsol single points in our DFT code, with a search for lower electronic states (95 atoms): 227 s on 8 vCPUs (AMD EPYC 9755).", "the phases, bands and saddle relaxed again in LDA, in our DFT code, with steps from PET-MAD (95 atoms): 2,301 s on 8 vCPUs (AMD EPYC 9755).", "tighter LDA relaxations of the phases in our DFT code (95 atoms): 158 s on 8 vCPUs (AMD EPYC 9755).", "LDA single points in our DFT code, with a search for lower electronic states (95 atoms): 178 s on 8 vCPUs (AMD EPYC 9755).", "HSE06 single points in our DFT code, with a search for lower electronic states (95 atoms): 72 s on one H100."]}